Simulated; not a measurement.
{"formula": "Bi2SbTe3", "space_group": "P-3m1", "property": "Mössbauer parameters", "of": {"nucleus": "121Sb"}, "method": {"name": "r²SCAN+rVV10", "program": "dft", "known_error": "These runs use's own PAW data, which differ from the ground state's."}, "notes": ["The parameters are for atoms at rest. Velocities are for the γ ray of 37.13 keV. The coupling is eQVzz, for the ground level's tabulated quadrupole moment Q of −543 mb (Stone, IAEA, INDC(NDS)-0833, 2021).", "Spin–orbit coupling is left out, which can move the gradients at and beside Bi, Sb and Te. In our tests it moved some heavy elements' by next to nothing, and Bi's in Bi₂Se₃ by over half."], "caution": "Some of these results are doubtful; see the notes after them.", "structure": {"cell": {"a": 4.379, "c": 24.576}, "sites": [["Bi", "2d", "1/3", "2/3", 0.0341], ["Bi", "2d", "1/3", "2/3", 0.7869], ["Sb", "2c", 0, 0, 0.3745], ["Te", "2c", 0, 0, 0.142], ["Te", "2d", "1/3", "2/3", 0.2955], ["Te", "2d", "1/3", "2/3", 0.5587]], "relaxed_in": "r²SCAN+rVV10", "starting_structure": "a calculated one from the Open Quantum Materials Database"}, "values": {"sites": {"Sb": {"isomer_shift_mm_per_s": -6.22, "quadrupole_coupling_mm_per_s": 0.29}}}, "ground_state": {"method": "r²SCAN+rVV10", "program": "dft", "energy_above_hull_meV_per_atom": 58, "magnetic_order": "none"}, "notes_on_the_results": {"notes": ["At Sb, a coarser mesh of k-points changes the quadrupole coupling by 0.13 mm/s.", "So its gradient, in 10²¹ V/m², isn't given as a value: Vzz = −0.66 along c and η = 0.", "By Löwdin's projections in the DFT code, Sb's valence shell holds 1.93 s and 2.75 p electrons, of which the p orbital along the axis of Vzz holds 0.92 electrons, and the two across it 0.91 each on average. These counts move charge from anions to cations, so they compare only between sites with like neighbours, and to about 0.03 electron. In our tests an imbalance of under 0.2 electron followed the gradient poorly. In a few test crystals an s electron was worth about −19 mm/s of shift, and a p electron +1.", "The isomer shift is against InSb, from the density at the nucleus by a straight line that is fitted to the measured shifts of 16 sites. How well it ranks similar crystals hasn't been tested.", "The remaining notes are on the crystal's structure and ground state.", "Another structure of this formula, one from OQMD in space group P-3m1 too but with its atoms arranged differently, lies 51 meV per atom below the crystal.", "The ground state's bands, in r²SCAN+rVV10, touch or overlap only slightly, and that functional can close a real gap.", "Spin–orbit coupling takes the ground state's density of states at the Fermi level from 0.03 to 0.05 per eV per atom."]}, "run_times": {"this_property": ["r²SCAN+rVV10 single point with electric field gradients (12 atoms, 450 k-points): 2.3 min on 4 vCPUs (Intel Xeon).", "r²SCAN+rVV10 single point with electric field gradients on a coarser k-mesh as a check (12 atoms, 242 k-points): 53 s on 4 vCPUs (Intel Xeon).", "r²SCAN+rVV10 single point (12 atoms, 144 k-points): 37 s on 4 vCPUs (AMD EPYC).", "Together these used 15 vCPU-minutes."]}}